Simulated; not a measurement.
{"formula": "Zn5Al", "space_group": "Amm2", "property": "Bader charges", "method": {"name": "r²SCAN, with Bader's analysis of the density", "program": "our DFT code", "known_error": "In our tests on over 100 crystals, our DFT code's and VASP's mean charges of an element differed by 0.01 e in the median, and by about 0.3 e at most, in perchlorates, where our DFT code's match a calculation with all the electrons."}, "notes": ["Sites are numbered by element in the order of the structure's list, and are given only where an element's atoms differ by 0.05 e or more.", "A Bader charge is not an oxidation state: in a salt it's usually smaller, and in an alloy it also counts how the atoms share the space.", "Our own script averages the atoms' charges, and gives any maximum of the density on a bond between two like atoms of a non-metal or metalloid to those atoms.", "Electrons between the atoms, as in an electride, count as an atom's unless the density has a maximum there."], "caution": "The crystal's structure or ground state is in some doubt; see the notes after the results.", "structure": {"cell": {"a": 5.021, "b": 2.639, "c": 13.525}, "sites": [["Zn", "2a", 0, 0, 0], ["Zn", "2a", 0, 0, 0.333], ["Zn", "2a", 0, 0, 0.6662], ["Zn", "2b", 0.5, 0, 0.2222], ["Zn", "2b", 0.5, 0, 0.5586], ["Al", "2b", 0.5, 0, 0.8904]], "relaxed_in": "r²SCAN", "starting_structure": "a calculated one from the Alexandria database"}, "values": {"mean_charges_e": {"Zn": -0.13, "Al": 0.64}, "charges_of_unlike_sites_e": {"Zn1": -0.05, "Zn2": -0.13, "Zn3": 0.02, "Zn4": -0.23, "Zn5": -0.24}, "mean_basin_volumes_Å3": {"Zn": 15.3, "Al": 13.1}}, "ground_state": {"method": "r²SCAN", "program": "our DFT code", "energy_above_hull_meV_per_atom": 43, "magnetic_order": "none"}, "notes_on_the_results": {"notes": ["The remaining notes are on the crystal's structure and ground state.", "Another structure of this formula, one from Alexandria in space group P4/mmm, lies 11 meV per atom below the crystal."]}, "run_times": {"this_property": ["Our DFT code, r²SCAN single point with Bader charges (6 atoms, 960 k-points): 61 s on 4 vCPUs (Intel Xeon)."]}}